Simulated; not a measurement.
{"formula": "K3Sb", "space_group": "Fm-3m", "property": "point defect", "of": {"defect": "interstitial Cu"}, "method": {"name": "r²SCAN+rVV10 supercell at one k-point, searched from several starting structures in PBEsol, corrected for its size, and set against HSE06's band edges", "program": "VASP 6.6.1, with our DFT code for the band edges and the permittivity, and pydefect 0.10.1 for the correction"}, "notes": ["Charges from +3 to −1 were calculated, in a supercell of 48 atoms whose images lie 11.9 Å apart. There, at one mean-value k-point, away from Γ, VASP relaxed four defect structures with PBEsol, and then, with r²SCAN+rVV10, the best at each charge that the defect held. A relaxation stops, often at its first step in the second functional, once it is predicted to gain under 4 meV more in the first or 8 meV in the second, and that gain is counted. One that runs out of steps may have up to 50 meV left. The size correction (after Kumagai and Oba) uses a static permittivity of 14.3.", "The band edges are HSE06's, by our DFT code, 1.5 eV apart. Aligned by the mean electrostatic potential, HSE06's valence-band top lies 0.19 eV below r²SCAN+rVV10's, and its conduction-band bottom 0.11 eV below r²SCAN+rVV10's, whose gap is 1.39 eV with the supercell's settings. These values leave out spin–orbit coupling, which narrows the ground state's gap by 0.13 eV. Unless it is said below, a deep level stays put while those edges move, so its depth changes by that edge's shift.", "Only its likeliest places were calculated, so a lower one may have been missed. Only the nearest neighbours are listed, so longer bonds may be left out.", "The remaining notes are on the crystal's structure and ground state.", "The gap in r²SCAN+rVV10 is typically 20 to 30% too narrow, by our tests.", "With spin–orbit coupling a gap in r²SCAN+rVV10 is usually too narrow, so it needn't be nearer the real one than the gap without."], "caution": "Some of these results are doubtful; see the notes after them.", "values": {"stable_charges": null, "transition_levels": null, "formation_energy_with_fermi_level_at_valence_band_top_eV": null, "formation_energy_with_fermi_level_in_mid_gap_eV": null}, "structure": {"cell": {"a": 8.382}, "sites": [["K", "4a", 0, 0, 0], ["K", "8c", 0.25, 0.25, 0.25], ["Sb", "4b", 0.5, 0.5, 0.5]], "relaxed_in": "r²SCAN+rVV10", "starting_structure": "a measured one from the Crystallography Open Database"}, "ground_state": {"method": "r²SCAN+rVV10", "program": "our DFT code", "energy_above_hull_meV_per_atom": 0, "magnetic_order": "none"}, "notes_on_the_results": {"notes": ["The defect's levels aren't settled, since at a charge of +3, +1 and 0 the whole cell rearranged. Started from the same rearrangement, the perfect supercell gains nothing that matters in PBEsol, so the rearrangement is the defect's own, and reaches too far for this cell.", "The study goes on without counting those runs of the defect, so none of the numbers below is settled. That leaves no calculated state at a charge of +3 and +1, though one there may be stable. It may lie far lower, so any formation energy below may be far too high, and any charge beyond those that were calculated is a guess. The states that are counted give no level in the gap.", "At a charge of −1, it has 1 Sb at 2.47 Å, and 3 K atoms have moved 0.7 to 0.9 Å off their sites. At a charge of 0 the defect has the trapped hole. 28% of its orbital is on one Cu, with 21% in all on two K and 14% on one Sb, up to 5.9 Å away. The Cu's bond to Sb, of 2.47 Å, shortens by 0.05 Å. Farther out, two K at 3.85 to 4.10 Å move most, by 0.22 to 0.25 Å.", "Formation energy, not settled: 2.05 eV with the Fermi level in mid-gap (2.05 eV at the valence-band top and 2.05 eV at the conduction-band bottom), under the conditions of growth that favour the defect most, with a chemical potential, counted from the element at 0 K, of 0.00 eV for Cu, in equilibrium with elemental Cu.", "At a charge of +3, +1 and 0 at least one starting structure didn't settle, or rearranged the whole cell, and is left out. Where Cu has a partly filled d or f shell, its levels are less sure, since r²SCAN misplaces such a shell.", "These further numbers aren't settled. States at a charge of +1 and 0 aren't counted, since the whole cell rearranged. If they are counted, then by r²SCAN+rVV10's own states, at +1, 0 and −1, without the trapped one, the charge is +1 throughout the gap, and the uncounted state at a charge of 0 misses being stable by 0.16 eV. The formation energy in mid-gap is then 1.24 eV, under the conditions of growth that favour the defect most.", "Another form of this crystal is 1 meV per atom lower, so this one may be unstable to a distortion that this supercell can't hold."], "on_the_method": {"known_error": "This sort of defect wasn't checked systematically, but donors' levels deeper than 0.1 eV were 0.4 eV from measured ones on average, and anion vacancies' 0.6 eV; formation energies were 0.5 eV off for Schottky and Frenkel pairs, nearly all in halides, and a like calculation of neutral oxygen vacancies was 0.8 eV off."}}, "run_times": {"this_property": ["Our DFT code, r²SCAN single point, 2 runs (4 atoms): 6 s (4×4×4 k-mesh) and 6 s (7×7×7 k-mesh) on 4 vCPUs (AMD EPYC).", "Our DFT code, r²SCAN single point with band energies, 2 runs (4 atoms, 4×4×4 k-mesh): 5 s (bands at 2 k-points) and 7 s (bands at 32 k-points) on 4 vCPUs (AMD EPYC).", "Our DFT code, HSE06 single point (4 atoms, 5×5×5 k-mesh): 11 s on 16 vCPUs (AMD EPYC).", "Our DFT code, r²SCAN single point with band energies (4 atoms, 5×5×5 k-mesh, bands at 4 k-points): 5 s on 4 vCPUs (AMD EPYC).", "Our DFT code, r²SCAN DFPT Γ-point phonons, permittivity and Born charges with their ground state (4 atoms, 6×6×6 k-mesh, further k-points of its own for the field's response): 28 s on 4 vCPUs (AMD EPYC).", "pydefect, finite-size charge corrections, 11 runs: 2 to 3 s each on 4 vCPUs, summing to 23 s.", "Its runs, timed or not, include those on the perfect crystal, and any on an element, but not those behind its hull of competing phases."]}}